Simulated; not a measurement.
{"formula": "YCo4Si", "space_group": "P-6m2", "property": "orbital make-up of the electronic states", "method": {"name": "r²SCAN, with Löwdin's projections of the states", "program": "our DFT code", "known_error": "In our tests on 61 crystals, our DFT code and VASP agreed within 0.05 eV on a centre and 1 point on a share nine times in ten, but another choice of orbitals often changes a share by 10 to 60% of itself, and typically moves a centre by 0.1 eV, or by 0.3 for an early metal's d and 0.7 for a metal's p."}, "notes": ["Our DFT code projects the states on free atoms' orbitals, made orthogonal by Löwdin's method, and our own script averages over energy, so counts and shares are approximate.", "A shell's centre is the mean energy of the middle 80% of its filled states, over all its element's atoms, and its marks are the means around their 10% and 90% points. Its count includes its share of the bonds, so a formally empty shell has one too.", "Energies are from the Fermi level, and states are counted down to −12 eV, or −17 for Y 4d and Si 3p. A shell may have gaps between its marks, so its centre is a mean and needn't be a level. Weight in a distant band can pull a mark far out, and the centre too.", "Densities of states are of both spins, and are converged to about 5%, except beside narrow peaks and in dips. Those at the Fermi level are averaged over about 0.1 eV, so beside a steep edge they take in its tail.", "The rest of the states lies in shells that aren't named, such as most elements' outer s, or in no orbital, as between the atoms. Most metals' empty p shells aren't projected on, so their neighbours' counts and shares take in part of that weight.", "The d shell of Y is wide enough to take in part of the neighbours' states, so its weight in the filled states and at the Fermi level can be too high.", "The remaining notes are on the crystal's structure and ground state.", "r²SCAN puts the magnetic metals Cr, Fe and Co too low in energy beside many of their compounds, so one that has been made can seem unstable, most of all where that element is among its competing phases.", "r²SCAN can give a metal moments that are too large, or that the real one lacks, and can choose the wrong order."], "structure": {"cell": {"a": 5.037, "c": 3.767}, "sites": [["Y", "1a", 0, 0, 0], ["Co", "1c", "1/3", "2/3", 0], ["Co", "3k", 0.5002, 0.4998, 0.5], ["Si", "1e", "2/3", "1/3", 0]], "relaxed_in": "r²SCAN", "starting_structure": "a calculated one from the Materials Project"}, "values": {"filled_shells": {"Y 4d": {"electrons_per_atom": 2.3, "centre_eV": -2.86, "lower_mark_eV": -6.7, "upper_mark_eV": -0.6}, "Co 3d": {"electrons_per_atom": 7.8, "centre_eV": -2.68, "lower_mark_eV": -4.5, "upper_mark_eV": -0.9}, "Si 3p": {"electrons_per_atom": 3.2, "centre_eV": -4.1, "lower_mark_eV": -6.4, "upper_mark_eV": -1.0}}, "states_at_the_fermi_level_per_eV_per_atom": 0.58, "mean_states_per_eV_per_atom_in_ranges_from_the_fermi_level": {"−1.5 to 0 eV": 0.84, "−0.3 to 0 eV": 0.68, "0 to 0.3 eV": 0.85, "0 to 1.5 eV": 0.93}, "shares_at_the_fermi_level_percent": {"Co 3d": 72, "Si 3p": 10, "Y 4d": 8, "the rest": 10}, "states_at_the_fermi_level_per_eV_per_atom_of_its_element": {"Y 4d": 0.28, "Co 3d": 0.63, "Si 3p": 0.34}}, "ground_state": {"method": "r²SCAN", "program": "our DFT code", "energy_above_hull_meV_per_atom": 84, "magnetic_order": "ferromagnetic"}, "notes_on_the_results": {"notes": ["Within 1.5 eV of the Fermi level the density of states, per eV and atom and averaged over about 0.1 eV, is highest (1.40) at +0.55 eV. It stays above half of that from +0.08 to +0.93 eV. Within 1.5 eV of the Fermi level it is lowest (0.58) at the Fermi level."]}, "run_times": {"this_property": ["Our DFT code, r²SCAN single point with density of states (6 atoms, 640 k-points, 3,825-point k-mesh for the density of states, spin-polarised): 39 s on 16 vCPUs (Intel Xeon)."]}}